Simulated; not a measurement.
{"formula": "CdC2H3PO3·H2O", "space_group": "Pmn2_1", "property": "piezoelectric response", "method": {"name": "r²SCAN+rVV10, from the Berry phases and stresses of strained cells, the Born charges and the vibrations at Γ, at 0 K, with the response to a field in r²SCAN", "program": "dft", "known_error": "In our tests of r²SCAN on three crystals like wurtzite, d₃₃ was 2 to 20% from the measured one, and a soft crystal's coefficients, or those whose electrons' and atoms' parts largely cancel, can be much further off."}, "notes": ["The H nuclei's zero-point motion is left out, and can change the response greatly where a hydrogen bond is short or a group of atoms turns easily.", "The coefficients are the independent ones of one domain, in Voigt's notation, with x along a and y in the plane of a and b. e is for a held strain, and d for a free crystal. Both change sign in the inverted crystal.", "The remaining notes are on the crystal's structure and ground state.", "The gap in r²SCAN+rVV10 is typically 20 to 30% too narrow, by our tests."], "caution": "Some of these results are doubtful; see the notes after them.", "structure": {"cell": {"a": 5.8, "b": 8.842, "c": 5.05}, "sites": [["Cd", "2a", 0, 0.039, 0], ["H", "2a", 0, 0.407, 0.2966], ["H", "2a", 0, 0.5965, 0.1406], ["H", "2a", 0, 0.5283, 0.7352], ["H", "4b", 0.1333, 0.2013, 0.5482], ["C", "2a", 0, 0.5289, 0.3195], ["C", "2a", 0, 0.5958, 0.5556], ["P", "2a", 0, 0.7972, 0.5768], ["O", "2a", 0, 0.2094, 0.6662], ["O", "2a", 0, 0.8567, 0.2966], ["O", "4b", 0.2129, 0.8517, 0.7371]], "relaxed_in": "r²SCAN+rVV10", "starting_structure": "a measured one from the Crystallography Open Database"}, "values": {"largest_longitudinal_e_C_per_m2": 0.57, "largest_longitudinal_d_pC_per_N": null, "largest_shear_d_pC_per_N": null, "size_of_hydrostatic_d_pC_per_N": 13.9, "largest_longitudinal_g_mV_m_per_N": 318, "largest_thickness_coupling_k2_percent": 9.0, "largest_shear_thickness_coupling_k2_percent": 26.8, "largest_clamped_film_e31f_C_per_m2": 0.74, "largest_harvesting_figure_GPa": 6.1, "e_C_per_m2": {"e15": 0.45, "e24": 0.05, "e31": 0.43, "e32": 0.18, "e33": 0.24}, "d_pC_per_N": null, "elastic_constants_GPa": {"C11": 62.2, "C12": 3.0, "C13": 14.4, "C22": 24.4, "C23": 6.5, "C33": 73.6, "C44": 10.5, "C55": 6.8, "C66": 7.8}}, "ground_state": {"method": "r²SCAN+rVV10", "program": "dft", "energy_above_hull_meV_per_atom": 140, "magnetic_order": "none"}, "notes_on_the_results": {"notes": ["Strain coefficients, for a free crystal, as calculated but too unsure to count: d₁₅ = 65.5, d₂₄ = 4.4, d₃₁ = 6.3, d₃₂ = 6.0 and d₃₃ = 1.5 pC/N.", "The longitudinal e is largest in size along (x, y, z) = (0.77, 0.00, 0.64), at +0.57 C/m². Of that, −0.16 comes from the electrons with the atoms held, and +0.73 from the atoms' shifts.", "A plate's most nearly longitudinal thickness vibration has a coupling k² of up to 9.0%, with the plate's normal along (x, y, z) = (0.75, 0.00, 0.66). Along it, the static permittivity with the cell held is 7.6, and the stiffness against stretching is 48 GPa. A shear thickness vibration's k² is up to 26.8%, with the normal along a. Its motion is along (x, y, z) = (0.00, 0.00, 1.00), with an e of 0.45 C/m² in size and a stiffness at zero field of 6.8 GPa. The static permittivity along that normal is 9.0.", "In a film that its substrate holds in the plane, the transverse coefficient e₃₁,f, which is the charge on its faces for a stretch in the plane, is up to 0.74 C/m² in size, with the film's normal along (x, y, z) = (0.95, 0.00, 0.32). With that normal, e₃₁,f is −0.74 C/m² for a stretch along (x, y, z) = (−0.32, 0.00, 0.95), against −0.01 for one across that. Of the −0.74, +0.33 comes from the electrons with the atoms held, and −1.07 from the atoms' shifts, to which the vibration at 82 cm⁻¹ (62% O and 25% Cd, by kinetic energy) gives −0.59. The harvesting figure e₃₁,f²/ε is up to 6.1 GPa, with the normal along (x, y, z) = (0.94, 0.00, 0.35), where e₃₁,f is 0.73 C/m² in size and the film's relative permittivity is 10.0.", "The strain coefficients d are too unsure to count one by one, since together they would change by more than a quarter with C₁₁, C₂₂, … C₆₆ each 1 GPa stiffer and the vibrations stiffer by their likely error. Most of that change comes from the vibrations, the lowest of which is at 63 cm⁻¹. So stiffened, the largest longitudinal d would be 20.4 pC/N and the largest shear coefficient would be 46.5 pC/N. A plate's largest voltage coefficient g is less sensitive, and is 318 mV m/N in size, with the field along (x, y, z) = (0.74, 0.00, 0.67). The hydrostatic coefficient, which is the polarisation that an equal pressure on all sides gives, is less sensitive, and is 13.9 pC/N in size. For a field along the polar axis, in whichever sense gives the larger result, the least of the three principal strain coefficients is 1.5 pC/N, so the crystal swells in every direction.", "Those oversensitive figures came out as follows: the largest longitudinal d 28.0 pC/N and the largest shear coefficient 65.5 pC/N.", "The remaining notes are on the crystal's structure and ground state.", "The crystal's relaxation moved far from the starting structure.", "Its volume ends 10% smaller and its cell's b ends 10% shorter than in the measured structure from which it began. The calculation leaves out thermal and zero-point expansion."]}, "run_times": {"this_property": ["r²SCAN+rVV10 finite-difference Γ-point phonons with their ground state (26 atoms, 36 k-points): 1.8 min on 16 vCPUs (AMD EPYC).", "r²SCAN DFPT permittivity and Born charges with their ground state (26 atoms, 36 k-points, further k-points of its own for the field's response): 10 s on 16 vCPUs (AMD EPYC).", "r²SCAN+rVV10 single point with Berry-phase polarisation (26 atoms, 75 k-points): 15 s on 4 vCPUs (AMD EPYC).", "r²SCAN+rVV10 single point with Berry-phase polarisation, 6 runs (26 atoms, 75 k-points): 4 to 10 s each on 16 vCPUs, summing to 40 s.", "Together these used 43 vCPU-minutes."]}}